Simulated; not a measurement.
{"formula": "Ca2Ir3PdSn4", "space_group": "P-4m2", "property": "Bader charges", "method": {"name": "r²SCAN, with Bader's analysis of the density", "program": "our DFT code", "known_error": "In our tests on over 100 crystals, our DFT code's and VASP's mean charges of an element differed by 0.01 e in the median, and by about 0.3 e at most, in perchlorates, where our DFT code's match a calculation with all the electrons."}, "notes": ["Sites are numbered by element in the order of the structure's list, and are given only where an element's atoms differ by 0.05 e or more.", "A Bader charge is not an oxidation state: in a salt it's usually smaller, and in an alloy it also counts how the atoms share the space.", "Our own script averages the atoms' charges, and gives any maximum of the density on a bond between two like atoms of a non-metal or metalloid to those atoms.", "Electrons between the atoms, as in an electride, count as an atom's unless the density has a maximum there.", "The values leave out spin–orbit coupling."], "values": {"mean_charges_e": {"Ca": 1.47, "Ir": -1.42, "Pd": -0.62, "Sn": 0.49}, "charges_of_unlike_sites_e": {"Ir1": -1.13, "Ir2": -1.57, "Sn1": 0.58, "Sn2": 0.58, "Sn3": 0.39}, "mean_basin_volumes_Å3": {"Ca": 14.6, "Ir": 27.8, "Pd": 21.6, "Sn": 20.7}}, "structure": {"cell": {"a": 4.463, "c": 10.887}, "sites": [["Ca", "2g", 0, 0.5, 0.2475], ["Ir", "1a", 0, 0, 0], ["Ir", "2g", 0, 0.5, 0.6325], ["Pd", "1b", 0.5, 0.5, 0], ["Sn", "1c", 0.5, 0.5, 0.5], ["Sn", "1d", 0, 0, 0.5], ["Sn", "2g", 0, 0.5, 0.8701]], "relaxed_in": "r²SCAN", "starting_structure": "a calculated one from the Alexandria database"}, "ground_state": {"method": "r²SCAN", "program": "our DFT code", "energy_above_hull_meV_per_atom": 40, "magnetic_order": "none"}, "run_times": {"this_property": ["Our DFT code, r²SCAN single point with Bader charges (10 atoms, 384 k-points): 50 s on 4 vCPUs (AMD EPYC)."]}}